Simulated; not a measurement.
{"formula": "La7Ir2Te2", "space_group": "Imm2", "property": "Mössbauer parameters", "of": {"nucleus": "193Ir"}, "method": {"name": "r²SCAN", "program": "dft", "known_error": "These runs use the DFT code's usual PAW data, as the ground state did."}, "notes": ["The hyperfine field rests on the calculated magnetic order, leaves out its orbital and dipolar parts, which can be as large, and isn't given as a value. It has hardly been tested at this nucleus, and may be several times off.", "Spin–orbit coupling is left out, which can move the gradients at and beside Ir and Te. In our tests it moved some heavy elements' by next to nothing, and Bi's in Bi₂Se₃ by over half.", "The gradients are those of the magnetic state, whose order, uneven filling of the orbitals or slight distortion can give a site a gradient or an asymmetry that the structure's symmetry forbids."], "caution": "The crystal's structure or ground state is in some doubt; see the notes after the results.", "values": {"sites": {"Ir": {"isomer_shift_mm_per_s": 2.75, "quadrupole_splitting_mm_per_s": 4.03, "Vzz_1e21_V_per_m2": 24.8, "asymmetry": 0.57, "Vzz_axis": "along a", "contact_hyperfine_field_T": null}}}, "structure": {"cell": {"a": 4.115, "b": 16.745, "c": 10.104}, "sites": [["La", "2a", 0, 0, 0], ["La", "4d", 0, 0.1317, 0.4102], ["La", "4d", 0, 0.3165, 0.6091], ["La", "4d", 0, 0.354, 0.2674], ["Ir", "4d", 0, 0.2418, 0.9057], ["Te", "2a", 0, 0, 0.6621], ["Te", "2b", 0, 0.5, 0.7568]], "relaxed_in": "r²SCAN", "starting_structure": "a calculated one from the Open Quantum Materials Database"}, "ground_state": {"method": "r²SCAN", "program": "dft", "energy_above_hull_meV_per_atom": 57, "magnetic_order": "ferromagnetic", "kind_of_order_is_decided_in_this_method": false}, "notes_on_the_results": {"notes": ["The parameters are for atoms at rest. Velocities are for the γ ray of 73 keV. The splitting has the sign of eQVzz, for the ground level's tabulated quadrupole moment Q of +751 mb (Stone, IAEA, INDC(NDS)-0833, 2021).", "At Ir the calculation gives a contact hyperfine field of +6.4 T, counted as positive along the crystal's net spin moment.", "By Löwdin's projections in the DFT code, Ir's d orbitals hold 8.05 electrons, and dxy + dx²−y² − (dxz + dyz)/2 − dz² is 0.00, with z along the axis of Vzz. These counts move charge from anions to cations, so they compare only between sites with like neighbours, and to about 0.03 electron. A positive imbalance makes Vzz more positive, but uneven p orbitals, which aren't counted, often outweigh it.", "The isomer shift is against Ir metal, from the density at the nucleus by a straight line that is fitted to the measured shifts of 7 sites. So few sites make the known error itself unsure, and five of them are complex ions, which we calculated in salts of our own choice.", "The remaining notes are on the crystal's structure and ground state.", "The magnetic order is undecided, since no order with opposed spins was tried. DFT often gives a metal weak moments that the real one lacks, so this one's may not be real."]}, "run_times": {"this_property": ["r²SCAN single point with electric field gradients (11 atoms, 540 k-points, spin-polarised): 2.4 min on 16 vCPUs (AMD EPYC).", "r²SCAN single point with electric field gradients on a coarser k-mesh as a check (11 atoms, 288 k-points, spin-polarised): 8.6 min on 4 vCPUs (Intel Xeon).", "r²SCAN single point, 2 runs (11 atoms, 288 k-points, spin-polarised): 1.7 to 3.2 min each on 16 vCPUs (AMD EPYC).", "Together these used 2.5 vCPU-hours."]}}